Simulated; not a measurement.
{"formula": "K3PaU2As6", "space_group": "C2/m", "property": "altermagnetism and spin splitting", "method": {"name": "r²SCAN+rVV10", "program": "dft", "known_error": "Its classing of a given order agreed with a second analysis for all 137 antiferromagnets in our tests, so it is as sure as the calculated order and structure."}, "notes": ["The values leave out spin–orbit coupling.", "The remaining notes are on the crystal's structure and ground state.", "Few compounds of Pa have been made, so a missing competing phase is likelier than usual.", "A partly filled 5f shell has several states in r²SCAN, and a calculation can end in one that is up to 0.1 eV per atom above the lowest, with another gap and another ranking of the magnetic orders.", "The moments on uranium are the spins alone, without the orbital moment, which opposes the spin and is usually as large or larger. The real moments on uranium, and their order, may be quite different, or they may vanish.", "r²SCAN+rVV10 can choose the wrong magnetic order, or give one to a crystal that really has none."], "caution": "The crystal's structure or ground state is in some doubt; see the notes after the results.", "structure": {"cell": {"a": 7.357, "b": 12.743, "c": 7.897, "beta": 108.09}, "sites": [["K", "2a", 0, 0, 0], ["K", "4g", 0, 0.3334, 0], ["Pa", "2d", 0, 0.5, 0.5], ["U", "4h", 0, 0.1666, 0.5], ["As", "4i", 0.2283, 0, 0.6896], ["As", "8j", 0.2306, 0.3325, 0.6895]], "relaxed_in": "r²SCAN+rVV10", "starting_structure": "a calculated one from the Alexandria database"}, "values": {"is_altermagnet": false, "largest_spin_moment_within_a_sphere_μB": 1.65}, "ground_state": {"method": "r²SCAN+rVV10", "program": "dft", "energy_above_hull_meV_per_atom": 26, "magnetic_order": "antiferromagnetic"}, "notes_on_the_results": {"notes": ["In the calculated order, spins are opposed in all of the U–U pairs at 4.25 Å. The real crystal's pattern can be another.", "It isn't an altermagnet, since an inversion takes one spin's atoms to the other's, which makes the two spins' bands the same at every k-point. None of the orders that were searched is one.", "The remaining notes are on the crystal's structure and ground state.", "At its size, the gap in r²SCAN+rVV10 is typically 20 to 40% too narrow, by our tests, and can be under half the real one."]}}